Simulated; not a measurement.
{"material": "amorphous Zn₃₅In₂₂Si₂₂Sn₂₁ oxide", "family": "amorphous oxide semiconductors", "design": {"base": "Zn", "second": "Si", "second_percent": 22, "third": "Sn", "third_percent": 21, "fourth": "In", "fourth_percent": 22}, "nominal_atomic_percent": {"In": 8.66, "O": 60.63, "Si": 8.66, "Sn": 8.27, "Zn": 13.78}, "method": "One cell of this glass, which learned potentials quenched from the melt and DFT then relaxed. One cell's values scatter about the glass's. Springs kept the hot anions from pairing. So fast a quench leaves more disorder than a real glass has, and the composition may really crystallise or unmix. VASP then calculated the cells in r²SCAN+rVV10 at one k-point, without spin. A cell counts as relaxed if no force is over 0.15 eV/Å. A learned potential proposes how the ions follow a strain or a field, and directions in which it slides are pinned. That can leave one cell's modulus a fifth too high. The moduli are Voigt's averages, an upper bound. Neighbours are counted within 1.32 times the cation's usual distance to its three nearest anions, and their means are over the cations. The mean bond length averages each kind of bond's median. The formation energy is from the elements' crystals and molecules, whose runs had their own cutoff and k-meshes, with no correction. The electrons' responses are plain r²SCAN's. The spectrum is of independent electrons on a finer mesh, with the empty bands raised by HSE06's shift. Tauc's line is fitted where α is 30,000 to 200,000 per cm, and no gap is given where it ends well below the cells' lowest transitions. The index is at 633 nm, from ε∞ in a finite field, with that spectrum's dispersion.", "check_against_measurements": {"summary": "Against measurements on dense films and bulk glasses of oxides and oxynitrides, this method's mean error, and its root-mean-square error in a change, were: density 1% low and 5% (45 cases); Young's modulus 18% low and 21% (29 cases); index 1% high and 3% (34 cases); dielectric constant κ 3% low and 37% (76 cases); Tauc gap 13% low and 23% (31 cases, and 1 with no value). Over amorphous materials of all sorts, they were 1% high and 2% for 50 bond lengths, and 1% high and 13% for 53 coordination numbers. No formation energy or thermal conductivity was compared.", "properties": {"density": {"bar": "met", "least_change_taken_as_resolved": "12%"}, "Young's modulus": {"bar": "missed, with an error in a change of 21% (23% among films), against a bar of 11% and 64% for predicting no change", "least_change_taken_as_resolved": "26%"}, "refractive index": {"bar": "missed, with an error in a change of 4.1% among films, against a bar of 3.5% and 19% for predicting no change", "least_change_taken_as_resolved": "7%"}, "dielectric constant κ": {"bar": "missed, with an error in a change of 37% (45% among films), against a bar of 15% and 90% for predicting no change", "least_change_taken_as_resolved": "57%"}, "mean bond length": {"bar": "missed, with an error in a change of 2.7% among films, against a bar of 2% and 22% for predicting no change", "least_change_taken_as_resolved": "4%"}, "mean coordination number": {"bar": "missed, with an error in a change of 13% (15% among films), against a bar of 10% and 69% for predicting no change", "least_change_taken_as_resolved": "17%"}}}, "atoms_in_the_cell": {"In": 10, "O": 61, "Si": 8, "Sn": 8, "Zn": 14}, "density_g_per_cm3": 5.558, "youngs_modulus_gpa": 103.749, "mean_coordination": 5.0, "mean_bond_length_angstrom": 2.002, "formation_energy_ev_per_atom": -1.975, "bulk_modulus_gpa": 92.314, "shear_modulus_gpa": 39.518, "failures": [], "structure_from_the_learned_potential": {"cubic_cell_side_angstrom": 10.834, "positions_angstrom": {"In": [[7.022, 0.558, 7.551], [4.735, 0.023, 4.759], [10.768, 6.031, 4.648], [5.946, 1.826, 2.177], [5.045, 7.31, 2.704], [5.192, 3.964, 7.476], [4.464, 1.783, 10.12], [0.551, 9.205, 7.172], [10.76, 4.877, 8.013], [7.535, 3.502, 9.798]], "O": [[3.54, 6.624, 10.015], [3.727, 0.416, 6.753], [6.951, 7.358, 5.311], [6.865, 7.892, 7.942], [10.332, 9.926, 2.214], [9.658, 6.962, 1.045], [9.963, 5.989, 6.482], [8.689, 0.575, 6.216], [4.205, 8.841, 7.972], [6.083, 10.052, 6.203], [1.745, 2.052, 5.856], [4.805, 5.269, 3.353], [2.156, 8.309, 6.242], [7.055, 7.869, 2.552], [6.186, 2.533, 0.184], [5.701, 6.263, 0.819], [3.714, 4.029, 5.944], [10.719, 10.265, 5.213], [6.769, 2.559, 7.897], [4.471, 8.906, 1.204], [10.271, 10.625, 10.536], [9.067, 7.066, 3.824], [7.071, 8.357, 10.641], [1.593, 0.258, 1.368], [1.623, 2.67, 10.415], [10.061, 2.903, 1.319], [3.981, 1.432, 1.254], [8.852, 1.721, 9.714], [8.113, 10.126, 9.062], [4.197, 6.441, 6.72], [1.361, 5.414, 1.434], [7.717, 0.102, 0.78], [0.232, 5.351, 10.026], [1.077, 8.629, 0.526], [2.201, 5.777, 4.743], [5.595, 4.899, 9.379], [4.545, 8.396, 4.585], [0.66, 7.807, 3.868], [8.695, 4.5, 8.395], [4.902, 2.099, 4.23], [9.281, 8.826, 6.691], [7.369, 2.99, 3.21], [2.928, 0.237, 9.145], [9.023, 7.512, 9.183], [6.523, 4.589, 6.016], [5.432, 0.193, 8.915], [3.779, 4.529, 0.624], [8.206, 9.52, 4.31], [1.082, 8.008, 8.707], [0.537, 0.411, 7.585], [10.666, 1.597, 3.917], [2.981, 7.173, 2.535], [2.702, 10.215, 3.762], [10.112, 4.763, 3.166], [9.442, 3.203, 5.467], [8.249, 4.851, 0.527], [5.652, 10.688, 2.845], [3.68, 2.864, 8.519], [1.948, 5.453, 7.434], [2.327, 3.229, 2.986], [0.35, 2.829, 7.953]], "Si": [[9.148, 9.967, 5.552], [0.429, 10.076, 0.894], [7.796, 7.957, 4.072], [7.762, 8.492, 9.165], [4.689, 5.563, 10.552], [4.096, 10.452, 8.146], [8.686, 0.245, 10.374], [2.968, 5.441, 6.18]], "Sn": [[10.28, 4.898, 1.105], [5.423, 8.096, 6.463], [2.496, 8.239, 4.327], [10.607, 1.635, 6.027], [9.352, 2.918, 3.307], [2.923, 5.07, 2.637], [2.165, 1.701, 7.813], [7.667, 6.713, 0.771]], "Zn": [[3.08, 2.641, 4.651], [2.063, 2.174, 1.395], [0.777, 10.812, 3.489], [8.472, 7.006, 7.03], [10.784, 7.422, 10.094], [5.9, 3.935, 4.354], [10.71, 2.196, 9.9], [3.577, 10.48, 1.928], [8.11, 3.82, 6.692], [2.784, 7.328, 8.184], [10.219, 8.07, 2.516], [2.885, 7.937, 0.536], [6.319, 9.706, 1.246], [2.024, 4.588, 10.48]]}}, "structure_relaxed_by_dft": {"cubic_cell_side_angstrom": 10.798, "positions_angstrom": {"In": [[7.007, 0.575, 7.491], [4.8, 10.791, 4.722], [10.745, 5.995, 4.63], [6.003, 1.771, 2.114], [5.014, 7.286, 2.694], [5.177, 3.994, 7.406], [4.561, 1.817, 10.03], [0.52, 9.161, 7.198], [10.685, 4.896, 7.961], [7.496, 3.606, 9.69]], "O": [[3.467, 6.516, 9.995], [3.812, 0.376, 6.575], [6.92, 7.278, 5.316], [6.809, 7.811, 7.978], [10.285, 9.956, 2.227], [9.638, 6.953, 1.07], [10.055, 6.139, 6.489], [8.658, 0.598, 6.158], [4.194, 8.834, 7.929], [6.185, 9.965, 6.152], [1.733, 2.17, 6.06], [4.804, 5.24, 3.31], [2.112, 8.243, 6.239], [7.036, 7.787, 2.562], [6.212, 2.621, 0.178], [5.682, 6.238, 0.799], [3.742, 4.007, 5.857], [10.688, 10.206, 5.252], [6.771, 2.592, 7.82], [4.42, 8.849, 1.172], [10.173, 10.655, 10.532], [9.03, 6.946, 3.792], [7.067, 8.356, 10.643], [1.592, 0.305, 1.307], [1.645, 2.623, 10.216], [10.107, 2.883, 1.257], [4.04, 1.382, 1.169], [8.726, 1.772, 9.674], [8.047, 10.117, 9.046], [4.182, 6.389, 6.729], [1.408, 5.335, 1.379], [7.607, 0.169, 0.787], [0.204, 5.305, 9.979], [1.038, 8.633, 0.543], [2.19, 5.733, 4.725], [5.597, 4.911, 9.313], [4.525, 8.35, 4.585], [0.651, 7.779, 3.837], [8.524, 4.76, 8.238], [4.887, 2.073, 4.141], [9.191, 8.797, 6.753], [7.416, 2.904, 3.198], [2.912, 0.266, 9.024], [8.993, 7.501, 9.207], [6.498, 4.586, 5.927], [5.408, 0.226, 8.82], [3.798, 4.428, 0.608], [8.235, 9.414, 4.292], [1.112, 7.964, 8.718], [0.491, 0.417, 7.642], [10.722, 1.601, 3.96], [2.953, 7.12, 2.533], [2.682, 10.172, 3.719], [10.15, 4.7, 3.137], [9.479, 3.234, 5.456], [8.247, 4.841, 0.514], [5.656, 10.606, 2.82], [3.691, 2.911, 8.493], [1.953, 5.333, 7.432], [2.35, 3.15, 2.981], [0.105, 2.841, 8.025]], "Si": [[9.104, 9.902, 5.576], [0.406, 10.095, 0.891], [7.778, 7.858, 4.087], [7.729, 8.48, 9.143], [4.679, 5.502, 10.52], [4.066, 10.464, 8.011], [8.586, 0.298, 10.338], [2.954, 5.384, 6.158]], "Sn": [[10.27, 4.912, 1.102], [5.428, 8.059, 6.457], [2.479, 8.214, 4.325], [10.582, 1.622, 6.079], [9.385, 2.872, 3.31], [2.923, 5.006, 2.645], [1.974, 1.854, 8.095], [7.647, 6.7, 0.793]], "Zn": [[3.039, 2.53, 4.708], [2.168, 2.176, 1.316], [0.789, 10.749, 3.524], [8.398, 6.774, 7.177], [10.747, 7.414, 10.088], [5.83, 3.871, 4.307], [10.55, 2.282, 10.101], [3.546, 10.44, 1.894], [8.06, 3.772, 6.592], [2.799, 7.306, 8.137], [10.144, 8.1, 2.538], [2.821, 7.872, 0.544], [6.252, 9.65, 1.2], [2.062, 4.624, 10.352]]}}, "run_times": ["melt and quench on the learned potential PET-MAD-S 1.6 (with VASP's single points, to correct its pressure), 6 runs (97 to 102 atoms): 1,925 to 4,693 s each on 16 vCPUs (AMD EPYC, Intel Xeon).", "r²SCAN+rVV10 relaxation in VASP, 6 runs (97 to 102 atoms): 765 to 2,905 s each on 16 vCPUs (AMD EPYC, Intel Xeon).", "r²SCAN response to a field in VASP, 4 runs (97 to 102 atoms): 1,933 to 3,784 s each on 16 vCPUs (AMD EPYC, Intel Xeon).", "r²SCAN+rVV10 force constants in VASP, 4 runs (97 to 102 atoms): 1,656 to 3,242 s each on 16 vCPUs (AMD EPYC).", "r²SCAN+rVV10 elastic constants in VASP, 6 runs (97 to 102 atoms): 2,568 to 3,726 s each on 16 vCPUs (AMD EPYC, Intel Xeon).", "HSE06 levels in VASP, 4 runs (97 to 102 atoms): 177 to 396 s each on 16 vCPUs (AMD EPYC, Intel Xeon).", "r²SCAN optical spectrum in VASP, 4 runs (97 to 102 atoms): 1,345 to 1,731 s each on 16 vCPUs (AMD EPYC)."]}